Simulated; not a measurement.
{"material": "amorphous SiO₂/largely crystalline HfO₂ with an oxide layer of U, at 3.6×10¹⁴ cations/cm²", "family": "thinner and thicker dipole layers between amorphous silica and largely crystalline hafnia", "design": {"dopant": "U", "codopant": null, "share": 50, "cations": 4}, "added_cations_1e14_per_cm2": {"U": 3.63}, "method": "Learned potentials made this structure. NEP89 quenched the two films, and PET-MAD relaxed them, and then, with every mass set to 25 u, melted the middle of the stack at 5000 K, held it at 3200 K for 4.5 ps, cooled it to 1400 K in 9 ps and then to 100 K, and relaxed it. r²SCAN at 500 eV (PAW, Γ point, dipole correction) then relaxed it for up to 12 steps, towards 0.12 eV/Å. Atoms tagged 0 stayed where the potentials put them, and those tagged 2 moved as one body. The undoped stacks' and crystalline oxides' values were calculated beforehand in the DFT code, with the same PAW files. A threshold shift is the vacuum step of a blank, which is the same stack with a layer of HfO₂, less this stack's. The blank's layer has as many cations as this one. What HSE06 adds to the blank is taken from a blank with eight. No cell was tested for whether bonds still join the silica to the hafnia.", "check_against_measurements": "At this dose the method failed its check. With La, Al and Y, mean shifts from the blank were 0.165 V off, where predicting no shift gives 0.166, though the three came out in the measured order. From the stack with no layer, which wasn't the check's zero, they were 0.05 V off. The measured values were interpolated or scaled from other doses, and the other elements and quantities are unchecked at this one. No measured shift was compared for U.", "limits": "There is no silicon channel, gate metal or fixed charge, and the layer was put at the interface by hand. The potentials have no explicit long-range electrostatics. PET-MAD's energies favour large dipoles more than r²SCAN's do, so it probably exaggerates differences between layers. The slab's free faces can set its gap. The melt's height is fixed by an assumed volume for each oxide, which the added thickness mostly repeats.", "note": "This is one small glass. Its step scatters from glass to glass by 0.6 to 1.2 V, depending on the layer, so only the mean of many is a prediction. A state's shares are as the DFT code divides it among the atoms, and another division would give other shares.", "zero_of_the_shifts": "The blank only adds HfO₂ to HfO₂, which should shift nothing, yet its vacuum step lies 0.21 ± 0.05 V from that of the stack with no layer, for an unknown cause. So the zero of these shifts is unsure by about that much, and those from the blank were mostly more negative than the measured ones.", "threshold_shift_of_all_cells_V": {"mean": -0.295, "standard_error": 0.068, "cells": 122, "mean_from_the_stack_with_no_layer": -0.094}, "r2SCAN": {"vacuum_step_hafnia_less_silica_eV": -1.237, "slab_gap_eV": 1.555, "highest_filled_state_shares": {"O": 0.94, "Si": 0.0, "Hf": 0.05, "U": 0.0}, "lowest_empty_state_shares": {"O": 0.08, "Si": 0.0, "Hf": 0.0, "U": 0.92}, "threshold_shift_V": -0.581, "largest_force_left_eV_per_angstrom": 0.106, "dopants": {"U": {"effective_coordination_number": 4.86, "oxygen_bond_angstrom": 2.031, "share_of_its_oxygens_on_Si": 0.3, "share_of_its_oxygens_on_Hf": 0.6}}, "Si_O_Si_bridges": 44, "oxygens_on_one_Si": 8, "O_O_bonds": 0}, "structure_from_the_learned_potentials": {"cell_angstrom": [10.5, 10.5, 29.0], "elements": "O O O Si O O Si Si O O O O O O Si O O Si Si O O O Si O O Si Si Si Si O O O Si Si O O O O O O O O O Si O Si O O O O O O Si Si Si O Si O Si O Si O O Si O Si Si O O O O O O O Hf Hf O O O Hf O O O Hf O Hf Hf O O O O Hf O Hf O O Hf O Hf O Hf O O Hf O Hf O O O O O O Hf O O O O Hf Hf Hf O O O O O Hf O Hf O O O Hf Hf Hf O O Hf O Hf O O O O O O O O O O O O U O O O O O U U U", "tags": "0101010001001100011110011111000000101000011100110011001110000000111100112121111221111222211111112111122221221222211122112221111212112112212211211111111111111111", "positions_angstrom": [[1.491, 1.993, 8.961], [2.27, 4.335, 10.234], [9.067, 2.102, 5.455], [6.44, 10.397, 14.518], [9.126, 8.83, 7.612], [2.372, 7.657, 10.163], [10.117, 4.784, 8.336], [3.852, 3.66, 6.624], [1.049, 8.034, 7.679], [3.542, 1.076, 12.942], [8.272, 7.332, 5.612], [5.706, 0.946, 8.182], [7.533, 2.231, 9.773], [0.284, 10.201, 8.963], [5.2, 6.271, 7.238], [8.322, 10.027, 5.417], [3.523, 3.583, 8.184], [0.725, 0.916, 9.886], [2.296, 4.744, 11.778], [0.705, 4.636, 12.245], [8.361, 8.881, 11.832], [2.605, 4.09, 5.711], [10.39, 8.672, 8.615], [0.352, 8.809, 12.46], [9.399, 6.459, 11.95], [8.586, 2.259, 11.006], [7.432, 10.182, 11.738], [9.776, 4.973, 11.484], [1.323, 4.971, 6.086], [8.034, 4.657, 5.808], [4.728, 7.453, 6.232], [4.507, 6.543, 8.686], [7.152, 0.854, 8.933], [3.943, 8.838, 6.528], [4.612, 8.054, 10.735], [4.949, 4.838, 6.534], [10.055, 4.852, 9.908], [9.481, 3.463, 7.632], [6.614, 1.457, 5.736], [8.233, 0.871, 7.714], [0.058, 4.29, 5.346], [7.059, 10.243, 10.117], [3.022, 6.129, 12.147], [3.778, 7.836, 9.317], [1.112, 4.947, 7.714], [1.286, 8.006, 6.066], [10.028, 1.797, 10.49], [3.721, 2.257, 10.541], [4.82, 10.1, 6.101], [6.773, 6.34, 7.499], [8.73, 3.725, 11.756], [10.03, 7.937, 9.988], [9.26, 3.594, 6.015], [5.319, 1.043, 6.591], [2.748, 2.98, 9.452], [3.046, 8.678, 12.776], [4.056, 2.402, 12.16], [9.29, 6.03, 7.697], [9.034, 8.709, 5.988], [0.013, 8.662, 5.338], [8.076, 6.075, 6.615], [2.578, 8.879, 5.678], [1.52, 6.485, 5.589], [8.101, 0.973, 6.091], [4.083, 7.318, 18.419], [3.246, 7.641, 11.592], [9.715, 8.045, 11.598], [5.178, 9.845, 15.327], [3.565, 8.89, 8.107], [4.25, 2.17, 6.195], [5.559, 2.866, 12.418], [8.143, 1.135, 12.089], [6.815, 5.28, 22.955], [9.359, 3.132, 14.619], [4.103, 5.517, 23.055], [2.414, 8.326, 19.133], [0.793, 2.038, 16.116], [1.09, 10.259, 19.322], [6.582, 1.584, 14.629], [4.22, 1.615, 23.094], [8.127, 0.166, 23.097], [1.863, 10.122, 15.061], [5.312, 1.704, 17.379], [9.281, 2.608, 16.697], [2.402, 5.407, 17.593], [6.885, 7.208, 22.269], [1.321, 3.473, 21.486], [5.182, 7.23, 23.488], [10.401, 3.398, 23.074], [7.839, 9.909, 15.143], [9.925, 0.122, 17.015], [3.996, 5.15, 16.064], [1.382, 8.291, 17.321], [1.425, 0.018, 17.007], [8.288, 1.133, 20.721], [0.497, 7.425, 19.789], [9.478, 8.988, 22.89], [6.749, 8.148, 17.034], [3.773, 5.347, 19.274], [5.111, 4.866, 17.697], [9.517, 0.72, 19.141], [7.944, 7.966, 23.662], [8.23, 6.09, 21.124], [9.093, 5.017, 22.649], [5.61, 1.864, 21.662], [1.553, 3.464, 17.721], [2.634, 2.024, 22.013], [4.814, 5.304, 21.24], [10.432, 2.43, 18.467], [2.249, 4.93, 22.492], [2.898, 10.407, 23.254], [8.402, 8.921, 21.18], [6.305, 3.786, 21.507], [2.614, 3.636, 15.796], [3.215, 9.549, 20.77], [2.205, 3.934, 19.668], [10.176, 6.677, 23.135], [4.093, 8.844, 22.724], [0.356, 6.572, 16.618], [8.588, 8.838, 16.651], [4.55, 3.565, 23.569], [5.411, 10.425, 23.215], [7.938, 3.204, 22.553], [0.998, 5.441, 14.836], [7.553, 3.701, 16.421], [9.09, 7.478, 19.634], [10.432, 4.398, 16.857], [9.305, 1.709, 22.432], [9.211, 6.808, 17.789], [0.126, 0.26, 23.042], [9.852, 7.784, 15.526], [4.866, 8.411, 16.729], [6.747, 0.024, 21.589], [6.468, 3.239, 18.066], [8.777, 9.271, 18.733], [2.796, 7.258, 22.95], [1.607, 0.128, 21.521], [4.704, 3.036, 19.48], [1.213, 6.735, 21.743], [5.718, 8.679, 21.321], [0.269, 1.683, 20.927], [0.015, 5.035, 21.132], [0.755, 8.704, 21.858], [5.828, 0.207, 19.606], [0.921, 1.79, 13.486], [7.297, 5.134, 13.655], [2.564, 1.639, 17.919], [2.743, 6.698, 20.346], [6.317, 10.069, 12.899], [7.157, 3.949, 19.783], [8.028, 1.75, 18.061], [6.919, 3.451, 14.12], [2.992, 3.605, 12.701], [3.503, 9.765, 17.821], [1.635, 0.348, 11.101], [5.156, 4.083, 14.92], [4.159, 7.011, 15.559], [4.26, 1.046, 18.918], [0.921, 3.51, 14.492], [1.831, 10.336, 13.082]]}, "structure_after_r2SCAN": {"cell_angstrom": [10.5, 10.5, 29.0], "elements": "O O O Si O O Si Si O O O O O O Si O O Si Si O O O Si O O Si Si Si Si O O O Si Si O O O O O O O O O Si O Si O O O O O O Si Si Si O Si O Si O Si O O Si O Si Si O O O O O O O Hf Hf O O O Hf O O O Hf O Hf Hf O O O O Hf O Hf O O Hf O Hf O Hf O O Hf O Hf O O O O O O Hf O O O O Hf Hf Hf O O O O O Hf O Hf O O O Hf Hf Hf O O Hf O Hf O O O O O O O O O O O O U O O O O O U U U", "tags": "0101010001001100011110011111000000101000011100110011001110000000111100112121111221111222211111112111122221221222211122112221111212112112212211211111111111111111", "positions_angstrom": [[1.491, 1.993, 8.961], [2.231, 4.301, 10.231], [9.067, 2.102, 5.455], [6.095, 10.135, 14.414], [9.126, 8.83, 7.612], [2.34, 7.593, 10.139], [10.117, 4.784, 8.336], [3.852, 3.66, 6.624], [1.049, 8.034, 7.679], [3.433, 0.948, 12.924], [8.272, 7.332, 5.612], [5.706, 0.946, 8.182], [7.515, 2.212, 9.789], [0.262, 10.21, 8.931], [5.2, 6.271, 7.238], [8.322, 10.027, 5.417], [3.523, 3.583, 8.184], [0.707, 0.907, 9.87], [2.201, 4.653, 11.787], [0.61, 4.546, 12.232], [8.285, 8.825, 11.831], [2.605, 4.09, 5.711], [10.39, 8.672, 8.615], [0.281, 8.688, 12.436], [9.298, 6.393, 11.918], [8.542, 2.19, 11.037], [7.33, 10.107, 11.704], [9.696, 4.909, 11.467], [1.323, 4.971, 6.086], [8.034, 4.657, 5.808], [4.728, 7.453, 6.232], [4.507, 6.543, 8.686], [7.152, 0.854, 8.933], [3.943, 8.838, 6.528], [4.567, 7.993, 10.752], [4.949, 4.838, 6.534], [10.013, 4.808, 9.906], [9.481, 3.463, 7.632], [6.614, 1.457, 5.736], [8.233, 0.871, 7.714], [0.058, 4.29, 5.346], [7.048, 10.199, 10.074], [2.931, 6.039, 12.149], [3.754, 7.819, 9.312], [1.112, 4.947, 7.714], [1.286, 8.006, 6.066], [10.0, 1.736, 10.538], [3.654, 2.178, 10.513], [4.82, 10.1, 6.101], [6.773, 6.34, 7.499], [8.669, 3.662, 11.767], [9.994, 7.926, 9.977], [9.26, 3.594, 6.015], [5.319, 1.043, 6.591], [2.734, 2.972, 9.435], [2.974, 8.574, 12.76], [3.912, 2.285, 12.134], [9.29, 6.03, 7.697], [9.034, 8.709, 5.988], [0.013, 8.662, 5.338], [8.076, 6.075, 6.615], [2.578, 8.879, 5.678], [1.52, 6.485, 5.589], [8.101, 0.973, 6.091], [3.629, 6.866, 18.252], [3.199, 7.536, 11.57], [9.618, 7.971, 11.566], [4.811, 9.476, 15.119], [3.565, 8.89, 8.107], [4.25, 2.17, 6.195], [5.422, 2.738, 12.378], [8.028, 1.063, 12.093], [6.327, 4.705, 22.839], [9.022, 2.766, 14.53], [3.615, 4.942, 22.939], [1.97, 7.832, 19.012], [0.416, 1.647, 16.012], [0.679, 9.783, 19.2], [6.22, 1.296, 14.616], [3.731, 1.04, 22.978], [7.639, -0.409, 22.981], [1.625, 9.833, 15.011], [4.896, 1.155, 17.357], [8.9, 2.061, 16.609], [1.98, 4.959, 17.53], [6.396, 6.633, 22.153], [0.833, 2.898, 21.37], [4.693, 6.655, 23.372], [9.913, 2.823, 22.958], [7.46, 9.616, 15.094], [9.511, -0.25, 16.898], [3.61, 4.809, 16.034], [0.943, 7.877, 17.195], [1.023, -0.409, 16.918], [7.805, 0.557, 20.609], [0.04, 6.852, 19.624], [8.989, 8.413, 22.774], [6.286, 7.82, 16.934], [3.327, 4.899, 19.2], [4.689, 4.379, 17.664], [9.084, 0.243, 19.065], [7.455, 7.391, 23.546], [7.742, 5.515, 21.008], [8.605, 4.442, 22.533], [5.122, 1.289, 21.546], [1.132, 3.025, 17.654], [2.145, 1.449, 21.897], [4.325, 4.73, 21.124], [10.0, 1.998, 18.377], [1.761, 4.355, 22.376], [2.41, 9.832, 23.138], [7.914, 8.346, 21.064], [5.817, 3.211, 21.391], [2.219, 3.292, 15.66], [2.75, 9.023, 20.649], [1.799, 3.431, 19.588], [9.688, 6.102, 23.019], [3.604, 8.269, 22.608], [-0.128, 6.181, 16.539], [8.139, 8.462, 16.562], [4.062, 2.99, 23.453], [4.923, 9.85, 23.099], [7.45, 2.63, 22.437], [0.574, 5.168, 14.799], [7.212, 3.262, 16.394], [8.626, 6.959, 19.524], [10.053, 3.948, 16.721], [8.816, 1.134, 22.316], [8.685, 6.342, 17.668], [-0.363, -0.315, 22.926], [9.385, 7.399, 15.442], [4.428, 8.085, 16.56], [6.259, -0.55, 21.473], [6.052, 2.726, 17.971], [8.422, 8.8, 18.636], [2.308, 6.683, 22.834], [1.118, -0.447, 21.405], [4.31, 2.495, 19.43], [0.725, 6.16, 21.627], [5.23, 8.104, 21.205], [-0.223, 1.119, 20.803], [-0.465, 4.458, 21.004], [0.267, 8.129, 21.742], [5.339, -0.351, 19.494], [0.704, 1.491, 13.382], [7.094, 4.889, 13.813], [2.142, 1.207, 17.81], [2.311, 6.24, 20.255], [6.132, 9.929, 12.768], [6.742, 3.352, 19.699], [7.607, 1.241, 17.954], [6.638, 3.194, 14.144], [2.844, 3.466, 12.68], [3.07, 9.346, 17.72], [1.606, 0.255, 11.058], [4.846, 3.796, 14.918], [3.796, 6.632, 15.427], [3.79, 0.572, 18.889], [0.528, 3.223, 14.472], [1.726, 10.187, 13.033]]}, "run_times": ["melt and quench of 2 cells with the learned potential PET-MAD, 64 runs (160 atoms): 1,976 to 4,891 s each on 4 vCPUs (AMD EPYC, Intel Xeon).", "r²SCAN relaxation, 128 runs (160 atoms): 357 to 4,882 s each on 16 vCPUs (AMD EPYC, Intel Xeon).", "HSE06 single point, 4 runs (160 atoms): 571 to 777 s each on 16 vCPUs (AMD EPYC)."]}